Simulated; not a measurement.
{"formula": "Sc3ZnC", "space_group": "Pm-3m", "property": "electric field gradients and quadrupole couplings", "method": {"name": "r²SCAN", "program": "dft", "known_error": "In our tests on 74 crystals, none a known magnet or with a U, 83 quadrupole couplings lay typically 10% from the measured ones, but small ones can be far off, and in four salts with nearly degenerate d orbitals Fe's Mössbauer splittings were mostly 1.6 to 3 times too large."}, "notes": ["The gradients are for atoms at rest. Vzz is the tensor's principal value of largest size. A coupling is the size of eQVzz/h, for the isotope's tabulated quadrupole moment Q (Stone, IAEA, INDC(NDS)-0833, 2021).", "The gradients are those of the magnetic state, whose order, uneven filling of the orbitals or slight distortion can give a site a gradient or an asymmetry that the structure's symmetry forbids. Where it makes a site's atoms differ, the largest is given. An NQR line leaves out the hyperfine field of that order, which would split it."], "caution": "The crystal's structure or ground state is in some doubt; see the notes after the results.", "values": {"sites": {"Sc": {"Vzz_1e21_V_per_m2": -11.0, "asymmetry": 0.0, "Vzz_axis": "along ⟨100⟩ (towards a neighbouring C)", "isotope": "45Sc", "quadrupole_coupling_size_MHz": 58.4, "highest_NQR_line_MHz": 12.5}, "Zn": {"Vzz_1e21_V_per_m2": 0.0}, "C": {"Vzz_1e21_V_per_m2": 0.0}}}, "structure": {"cell": {"a": 4.493}, "sites": [["Sc", "3c", 0, 0.5, 0.5], ["Zn", "1a", 0, 0, 0], ["C", "1b", 0.5, 0.5, 0.5]], "relaxed_in": "r²SCAN", "starting_structure": "a calculated one from the Open Quantum Materials Database"}, "ground_state": {"method": "r²SCAN", "program": "dft", "energy_above_hull_meV_per_atom": 9, "magnetic_order": "ferromagnetic"}, "notes_on_the_results": {"notes": ["Among the atoms of Sc, Vzz lies along 3 different directions.", "The remaining notes are on the crystal's structure and ground state.", "The crystal lies 9 meV per atom above another structure of this formula, one from OQMD in space group Imma.", "DFT often gives a metal weak moments that the real one lacks, so this one's may not be real."]}, "run_times": {"this_property": ["r²SCAN single point with electric field gradients, 2 runs (5 atoms, spin-polarised): 26 s (2,048 k-points) and 41 s (4,394 k-points) on 4 vCPUs (AMD EPYC)."]}}